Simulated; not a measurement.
{"formula": "Zn(H2PO2)2", "space_group": "Pmma", "property": "effective masses", "method": {"name": "r²SCAN+rVV10 without spin–orbit coupling or phonons, as the bare bands' conductivity masses, averaged over each edge's carriers at 300 K", "program": "The DFT code and BoltzTraP2 26.3.1", "known_error": "In our tests against HSE06 with spin–orbit coupling, r²SCAN's mean masses were 8% off for the electrons of 12 semiconductors and 13% off for the holes of nine, which were mostly too light."}, "notes": ["The layers lie in the ab plane.", "A carrier's mass is the harmonic mean over directions.", "The distance to the next band is the least at one k-point, among the states within 0.1 eV of the edge.", "Coordinates of k are in the reciprocal axes of the conventional cell.", "The remaining notes are on the crystal's structure and ground state.", "The gap in r²SCAN+rVV10 is typically 20 to 30% too narrow, by our tests."], "structure": {"cell": {"a": 6.372, "b": 5.358, "c": 7.234}, "sites": [["Zn", "2a", 0, 0, 0], ["H", "4j", 0.0736, 0.5, 0.2624], ["H", "4k", 0.25, 0.2074, 0.5], ["P", "2e", 0.25, 0, 0.6196], ["P", "2f", 0.25, 0.5, 0.1456], ["O", "4i", 0.0461, 0, 0.7271], ["O", "4k", 0.25, 0.2612, 0.0318]], "relaxed_in": "r²SCAN+rVV10", "starting_structure": "a calculated one from the Materials Project"}, "values": {"electron_mass_mₑ": 0.64, "electron_masses_by_direction_mₑ": {"along b": 0.43, "along a": 0.72, "along c": 1.0}, "electron_mass_within_layers_mₑ": 0.54, "electron_density_of_states_mass_mₑ": 0.67, "effective_density_of_conduction_states_at_300_K_per_cm3": 1.4e+19, "conduction_bottom_at": "Γ", "distance_to_the_next_conduction_band_eV": 0.82, "hole_mass_mₑ": 2.6, "hole_masses_by_direction_mₑ": {"along c": 1.6, "along a": 2.7, "along b": 5.5}, "hole_mass_within_layers_mₑ": 3.6, "hole_density_of_states_mass_mₑ": 4.1, "effective_density_of_valence_states_at_300_K_per_cm3": 2.1e+20, "valence_top_at": "zone-boundary point k = (0, 0, 0.5)", "distance_to_the_next_valence_band_eV": 0.0}, "ground_state": {"method": "r²SCAN+rVV10", "program": "dft", "energy_above_hull_meV_per_atom": 47, "magnetic_order": "none"}, "run_times": {"this_property": ["r²SCAN+rVV10 single point with band energies, 6 runs (22 atoms, 48 k-points): from 6 s (bands at 25 k-points) to 13 s (bands at 320 k-points) on 16 vCPUs (AMD EPYC), summing to 61 s.", "BoltzTraP2, band interpolation and Boltzmann transport (22 atoms, 5 bands, 535 irreducible k-points): 21 s on 4 vCPUs (Intel Xeon).", "Together these used 18 vCPU-minutes."]}}